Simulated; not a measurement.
{"material": "amorphous SiO₂/largely crystalline HfO₂ with an oxide layer of 75% Sr and 25% Al", "family": "dipole layers between amorphous silica and largely crystalline hafnia", "design": {"dopant": "Al", "codopant": "Sr", "share": 75}, "added_cations_1e14_per_cm2": {"Al": 1.81, "Sr": 5.44}, "method": "Learned potentials made this structure. NEP89 quenched the two films, and PET-MAD relaxed them, and then, with every mass set to 25 u, melted the middle of the stack at 5000 K, held it at 3200 K for 4.5 ps, cooled it to 1400 K in 9 ps and then to 100 K, and relaxed it. r²SCAN at 500 eV (PAW, Γ point, dipole correction) then relaxed it for up to 12 steps, towards 0.12 eV/Å. Atoms tagged 0 stayed where the potentials put them, and those tagged 2 moved as one body. The undoped stacks' and crystalline oxides' values were calculated beforehand in the DFT code, with the same PAW files. A threshold shift is the vacuum step of a blank, which is the same stack with a layer of HfO₂, less this stack's.", "check_against_measurements": "This method missed its check: for six elements, differences between mean shifts were 0.32 V off, where 0.25 was allowed and predicting no change gives 0.44. That supports a large change's direction, and not its size. The other quantities are unchecked. Measured with Al alone, in other stacks: +40 mV for each 10¹⁴/cm² (Suarez-Segovia et al., IEEE Electron Device Letters), and +0.12 V for 0.56 nm of its oxide (Zheng et al., IEEE Transactions on Electron Devices, 2022). Measured with Sr alone, in other stacks: the most negative of five caps of unknown dose (Kirsch et al., Applied Physics Letters, 2008), whose shifts were 0.25 to 0.6 V in size (Sivasubramani et al., VLSI Symposium 2007).", "limits": "There is no silicon channel, gate metal or fixed charge, and the layer was put at the interface by hand. The potentials have no explicit long-range electrostatics. PET-MAD's energies favour large dipoles more than r²SCAN's do, so it probably exaggerates differences between layers. The slab's free faces can set its gap. The melt's height is fixed by an assumed volume for each oxide, which the added thickness mostly repeats.", "note": "This is one small glass. Its step scatters from glass to glass by 0.6 to 1.2 V, depending on the layer, so only the mean of many is a prediction. A state's shares are as the DFT code divides it among the atoms, and another division would give other shares.", "zero_of_the_shifts": "The blank only adds HfO₂ to HfO₂, which should shift nothing, yet its vacuum step lies 0.26 ± 0.05 V from that of the stack with no layer, for an unknown cause. So the zero of these shifts is unsure by about that much, and those from the blank were mostly more negative than the measured ones.", "threshold_shift_of_all_cells_V": {"mean": -0.864, "standard_error": 0.083, "cells": 128, "mean_from_the_stack_with_no_layer": -0.599}, "r2SCAN": {"vacuum_step_hafnia_less_silica_eV": 0.126, "slab_gap_eV": 3.42, "highest_filled_state_shares": {"O": 0.94, "Si": 0.0, "Hf": 0.03, "Sr": 0.01, "Al": 0.02}, "lowest_empty_state_shares": {"O": 0.68, "Si": 0.2, "Hf": 0.01, "Sr": 0.12, "Al": 0.0}, "threshold_shift_V": -1.987, "largest_force_left_eV_per_angstrom": 0.324, "dopants": {"Al": {"effective_coordination_number": 4.45, "oxygen_bond_angstrom": 1.804, "share_of_its_oxygens_on_Si": 0.12, "share_of_its_oxygens_on_Hf": 0.88}, "Sr": {"effective_coordination_number": 4.83, "oxygen_bond_angstrom": 2.491, "share_of_its_oxygens_on_Si": 0.64, "share_of_its_oxygens_on_Hf": 0.44}}, "Si_O_Si_bridges": 43, "oxygens_on_one_Si": 10, "O_O_bonds": 0}, "structure_from_the_learned_potentials": {"cell_angstrom": [10.5, 10.5, 29.0], "elements": "O O O O Si O Si O O O O O Si O O Si Si Si O Si Si O O O Si O Si O O Si O O O Si O O O O O Si Si O O Si O O O O O Si Si O O O O O O Si Si O Si O O O Si Si O O Si O O Si O Hf Hf O O O O O O O O O O O O Hf O O Hf Hf O O O Hf Hf O O Hf O Hf Hf O Hf Hf Hf Hf O O Hf O Hf O O O O O O O O O O Hf O O O O Hf Hf Hf Hf O O O O Hf O Hf O O Hf O O O O O O O Sr O O O Sr Sr Al O Sr Sr Sr Al", "tags": "01001111001000010100011011110001001000001110110010001011111100011010110121211222221112211222122211121112112111222212111121112122211212222221211111111111111111111", "positions_angstrom": [[7.958, 3.794, 7.716], [6.196, 8.611, 10.118], [5.118, 6.359, 5.416], [9.864, 5.05, 6.165], [3.056, 9.375, 9.708], [0.396, 3.114, 9.541], [2.596, 4.764, 13.901], [8.538, 0.493, 12.901], [9.252, 0.925, 7.867], [0.346, 1.408, 5.734], [4.181, 2.346, 12.066], [6.62, 9.999, 7.73], [1.799, 3.466, 8.678], [5.679, 4.941, 7.505], [5.818, 0.955, 5.557], [7.248, 7.752, 14.141], [1.825, 1.175, 6.412], [5.295, 5.77, 13.12], [1.164, 7.209, 6.623], [4.845, 2.131, 6.108], [5.746, 4.946, 5.872], [6.49, 3.735, 9.744], [6.806, 2.249, 11.937], [1.703, 10.051, 6.417], [2.844, 2.96, 11.445], [4.178, 9.85, 13.074], [6.759, 7.508, 11.137], [7.381, 8.152, 12.506], [5.318, 7.782, 7.745], [0.31, 5.913, 7.197], [3.46, 8.271, 6.071], [2.413, 4.272, 12.309], [8.858, 8.914, 8.896], [5.643, 9.071, 8.679], [3.404, 8.224, 10.845], [2.117, 8.838, 8.496], [7.311, 4.863, 5.407], [4.976, 3.59, 5.356], [1.847, 2.175, 7.7], [2.095, 8.552, 6.898], [9.332, 7.494, 9.527], [9.34, 2.399, 11.367], [7.896, 0.534, 10.211], [9.296, 1.217, 6.238], [1.193, 5.472, 14.254], [2.925, 3.505, 9.85], [4.357, 10.012, 8.997], [9.771, 6.56, 8.222], [5.664, 6.421, 11.651], [6.4, 3.652, 8.189], [5.002, 7.804, 6.145], [8.697, 2.614, 5.662], [10.386, 7.484, 10.694], [8.28, 0.032, 5.688], [10.441, 0.416, 10.052], [8.767, 7.376, 14.577], [1.747, 8.742, 12.841], [9.061, 0.022, 9.199], [8.064, 1.312, 11.657], [6.872, 8.904, 15.206], [6.719, 10.214, 6.092], [3.318, 1.574, 5.834], [5.481, 2.404, 7.618], [1.512, 2.024, 11.602], [0.228, 1.909, 10.644], [8.514, 4.124, 6.219], [2.557, 10.412, 10.842], [6.064, 8.851, 5.468], [5.576, 2.602, 12.941], [7.957, 6.796, 10.222], [1.253, 4.799, 7.929], [3.008, 9.41, 12.135], [6.298, 2.398, 21.821], [8.859, 9.482, 19.591], [7.762, 2.395, 23.213], [7.594, 9.485, 17.848], [10.113, 4.192, 20.048], [1.044, 5.898, 21.824], [1.045, 9.402, 21.82], [1.047, 2.401, 21.83], [9.02, 9.411, 21.623], [3.809, 7.652, 23.58], [9.566, 10.169, 15.334], [7.757, 4.244, 19.158], [5.821, 1.894, 14.349], [6.615, 4.144, 23.643], [3.772, 9.412, 21.624], [1.069, 0.675, 18.322], [10.468, 2.467, 18.254], [3.807, 4.15, 23.59], [5.185, 7.646, 22.114], [7.767, 5.895, 23.212], [8.024, 6.859, 17.598], [1.37, 7.651, 23.633], [9.023, 2.399, 21.631], [5.179, 0.648, 22.113], [6.307, 7.782, 18.386], [10.133, 9.512, 17.947], [10.334, 5.684, 18.102], [10.429, 0.651, 22.115], [5.013, 0.639, 19.974], [8.88, 8.697, 16.31], [3.725, 9.543, 19.498], [6.62, 7.646, 23.639], [3.895, 5.557, 19.224], [6.389, 0.64, 18.387], [7.767, 9.4, 23.21], [3.772, 2.496, 19.259], [7.77, 1.948, 17.64], [2.521, 0.833, 19.668], [2.517, 5.898, 23.21], [6.294, 9.397, 21.824], [2.516, 2.399, 23.218], [9.054, 4.15, 23.587], [2.381, 6.675, 18.721], [1.363, 0.648, 23.642], [8.896, 4.234, 15.573], [3.131, 3.615, 14.853], [4.786, 7.738, 19.928], [10.206, 7.714, 19.906], [9.054, 0.648, 23.588], [1.232, 4.261, 16.777], [4.986, 3.979, 20.014], [8.767, 5.935, 19.442], [6.612, 0.648, 23.639], [3.881, 4.09, 17.636], [3.805, 0.651, 23.586], [1.366, 4.152, 23.644], [10.432, 7.651, 22.111], [8.814, 2.497, 19.435], [0.841, 7.696, 18.204], [10.431, 4.148, 22.119], [2.291, 3.938, 19.483], [9.022, 5.901, 21.627], [9.059, 7.652, 23.58], [3.774, 5.896, 21.627], [2.516, 9.403, 23.208], [3.772, 2.403, 21.632], [5.179, 4.144, 22.118], [7.59, 7.723, 19.933], [6.296, 5.894, 21.828], [10.343, 5.433, 15.897], [2.157, 9.296, 18.23], [7.714, 0.701, 19.904], [5.068, 9.47, 17.924], [3.725, 5.952, 13.549], [10.253, 0.56, 19.981], [0.128, 7.492, 16.326], [5.338, 6.149, 17.93], [1.798, 6.643, 11.722], [5.667, 4.225, 13.119], [2.356, 1.735, 17.151], [6.187, 6.528, 14.226], [4.749, 10.441, 15.256], [6.391, 4.093, 17.108], [2.717, 3.357, 16.548], [5.048, 1.887, 17.7], [9.95, 9.134, 13.12], [8.47, 1.807, 15.158], [8.593, 4.392, 10.142], [0.752, 4.124, 18.608]]}, "structure_after_r2SCAN": {"cell_angstrom": [10.5, 10.5, 29.0], "elements": "O O O O Si O Si O O O O O Si O O Si Si Si O Si Si O O O Si O Si O O Si O O O Si O O O O O Si Si O O Si O O O O O Si Si O O O O O O Si Si O Si O O O Si Si O O Si O O Si O Hf Hf O O O O O O O O O O O O Hf O O Hf Hf O O O Hf Hf O O Hf O Hf Hf O Hf Hf Hf Hf O O Hf O Hf O O O O O O O O O O Hf O O O O Hf Hf Hf Hf O O O O Hf O Hf O O Hf O O O O O O O Sr O O O Sr Sr Al O Sr Sr Sr Al", "tags": "01001111001000010100011011110001001000001110110010001011111100011010110121211222221112211222122211121112112111222212111121112122211212222221211111111111111111111", "positions_angstrom": [[7.958, 3.794, 7.716], [6.208, 8.637, 10.109], [5.118, 6.359, 5.416], [9.864, 5.05, 6.165], [3.076, 9.33, 9.712], [0.436, 3.165, 9.567], [2.735, 4.675, 13.695], [8.647, 0.381, 12.853], [9.252, 0.925, 7.867], [0.346, 1.408, 5.734], [4.21, 2.177, 11.963], [6.62, 9.999, 7.73], [1.799, 3.466, 8.678], [5.679, 4.941, 7.505], [5.818, 0.955, 5.557], [7.455, 7.581, 14.006], [1.825, 1.175, 6.412], [5.386, 5.685, 13.042], [1.164, 7.209, 6.623], [4.845, 2.131, 6.108], [5.746, 4.946, 5.872], [6.348, 3.693, 9.747], [6.814, 2.083, 11.935], [1.703, 10.051, 6.417], [2.919, 2.866, 11.319], [4.288, 9.62, 13.064], [6.78, 7.513, 11.074], [7.412, 8.132, 12.426], [5.318, 7.782, 7.745], [0.31, 5.913, 7.197], [3.46, 8.271, 6.071], [2.645, 4.269, 12.082], [8.858, 8.914, 8.896], [5.643, 9.071, 8.679], [3.513, 8.102, 10.733], [2.117, 8.838, 8.496], [7.311, 4.863, 5.407], [4.976, 3.59, 5.356], [1.847, 2.175, 7.7], [2.095, 8.552, 6.898], [9.318, 7.461, 9.497], [9.31, 2.387, 11.357], [7.902, 0.478, 10.191], [9.296, 1.217, 6.238], [1.284, 5.279, 13.981], [3.015, 3.402, 9.742], [4.357, 10.012, 8.997], [9.771, 6.56, 8.222], [5.765, 6.335, 11.57], [6.4, 3.652, 8.189], [5.002, 7.804, 6.145], [8.697, 2.614, 5.662], [10.374, 7.52, 10.668], [8.28, 0.032, 5.688], [10.45, 0.444, 10.045], [9.01, 7.177, 14.229], [1.903, 8.37, 12.787], [9.085, 0.012, 9.184], [8.118, 1.202, 11.64], [7.165, 8.636, 15.167], [6.719, 10.214, 6.092], [3.318, 1.574, 5.834], [5.481, 2.404, 7.618], [1.534, 2.017, 11.556], [0.213, 1.96, 10.622], [8.514, 4.124, 6.219], [2.552, 10.241, 10.94], [6.064, 8.851, 5.468], [5.541, 2.47, 12.89], [7.951, 6.769, 10.174], [1.253, 4.799, 7.929], [3.124, 9.156, 12.136], [6.666, 2.114, 21.471], [9.224, 9.203, 19.27], [8.131, 2.112, 22.864], [7.963, 9.214, 17.575], [10.464, 3.887, 19.7], [1.413, 5.615, 21.475], [1.413, 9.119, 21.471], [1.416, 2.118, 21.481], [9.389, 9.128, 21.274], [4.177, 7.368, 23.23], [9.967, 9.906, 15.06], [8.116, 3.961, 18.794], [5.732, 1.85, 14.322], [6.983, 3.86, 23.293], [4.14, 9.129, 21.275], [1.407, 0.371, 17.929], [10.82, 2.172, 17.891], [4.175, 3.866, 23.241], [5.553, 7.363, 21.765], [8.136, 5.611, 22.863], [8.434, 6.596, 17.23], [1.738, 7.367, 23.283], [9.391, 2.115, 21.282], [5.547, 0.365, 21.763], [6.658, 7.49, 17.996], [10.495, 9.228, 17.621], [10.695, 5.419, 17.814], [10.797, 0.368, 21.766], [5.371, 0.347, 19.644], [9.228, 8.439, 16.025], [4.083, 9.268, 19.159], [6.988, 7.362, 23.289], [4.257, 5.312, 18.879], [6.747, 0.347, 18.068], [8.136, 9.116, 22.86], [4.152, 2.252, 18.97], [8.105, 1.669, 17.319], [2.891, 0.594, 19.214], [2.885, 5.615, 22.86], [6.663, 9.114, 21.475], [2.884, 2.116, 22.869], [9.423, 3.866, 23.237], [2.762, 6.37, 18.251], [1.732, 0.365, 23.292], [9.089, 4.03, 15.25], [3.304, 3.448, 14.508], [5.129, 7.437, 19.547], [10.574, 7.44, 19.569], [9.422, 0.364, 23.238], [1.485, 3.958, 16.437], [5.365, 3.729, 19.652], [9.1, 5.65, 19.122], [6.98, 0.365, 23.289], [4.171, 3.739, 17.273], [4.174, 0.368, 23.237], [1.735, 3.869, 23.295], [10.8, 7.368, 21.762], [9.173, 2.216, 19.109], [1.198, 7.413, 17.865], [10.799, 3.864, 21.769], [2.645, 3.67, 19.154], [9.39, 5.617, 21.278], [9.428, 7.369, 23.231], [4.143, 5.612, 21.277], [2.884, 9.119, 22.859], [4.14, 2.12, 21.283], [5.548, 3.861, 21.768], [7.922, 7.414, 19.563], [6.664, 5.61, 21.478], [10.549, 5.196, 15.667], [2.522, 9.01, 17.886], [8.074, 0.43, 19.58], [5.408, 9.194, 17.594], [3.856, 5.9, 13.507], [10.624, 0.282, 19.621], [0.45, 7.225, 16.001], [5.708, 5.836, 17.564], [1.826, 6.466, 11.41], [5.774, 4.129, 12.864], [2.594, 1.34, 16.525], [6.43, 6.31, 14.093], [4.579, 10.453, 15.312], [6.679, 3.752, 16.722], [2.971, 3.049, 16.189], [5.342, 1.543, 17.376], [10.132, 9.022, 12.81], [9.047, 1.588, 15.056], [7.8, 4.418, 11.235], [1.104, 3.844, 18.283]]}, "run_times": ["melt and quench of 2 cells with the learned potential PET-MAD, 64 runs (161 atoms): 2,512 to 5,317 s each on 4 vCPUs (AMD EPYC, Intel Xeon).", "r²SCAN relaxation, 128 runs (161 atoms): 124 to 1,238 s each on 16 vCPUs (AMD EPYC, Intel Xeon).", "HSE06 single point, 4 runs (161 atoms): 548 to 778 s each on 16 vCPUs (AMD EPYC, Intel Xeon)."]}